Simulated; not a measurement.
{"formula": "CrFeRh2", "space_group": "I4/mmm", "property": "magnetic moments under pressure", "method": {"name": "r²SCAN, from cells of slightly less and more volume with the shape and atoms relaxed, at 0 K", "program": "dft", "known_error": "In our tests of r²SCAN on three strongly magnetic metals, the net moment's fall with pressure was within 12% of the measured one in two of them, but three times too small in YFe₂, and in 29 crystals whose d ln m/d ln V was 1 or more, another meta-GGA found no magnetic order in half, and typically differed by a factor of two in the rest."}, "notes": ["The remaining notes are on the crystal's structure and ground state.", "r²SCAN puts the magnetic metals Cr, Fe and Co too low in energy beside many of their compounds, so one that has been made can seem unstable, most of all where that element is among its competing phases.", "r²SCAN can give a metal moments that are too large, or that the real one lacks, and can choose the wrong order."], "values": {"log_moment_slope_with_log_volume": 0.83, "hydrostatic_bulk_modulus_GPa": 205}, "structure": {"cell": {"a": 3.86, "c": 7.109}, "sites": [["Cr", "2a", 0, 0, 0], ["Fe", "2b", 0, 0, 0.5], ["Rh", "4d", 0, 0.5, 0.25]], "relaxed_in": "r²SCAN", "starting_structure": "a calculated one from the Open Quantum Materials Database"}, "ground_state": {"method": "r²SCAN", "program": "dft", "energy_above_hull_meV_per_atom": 15, "magnetic_order": "antiferromagnetic"}, "notes_on_the_results": {"notes": ["With 2% less and more volume (steps of 0.02 in ln V), and the shape and atoms relaxed, in the same magnetic order, the pressure changes by +4.30 and −3.89 GPa, which is a bulk modulus of 205 GPa. Each 1% of volume changes a by 0.39% and c by 0.23%.", "The integral of the spin density's size, which is 1.68 μB per atom, changes by −1.68% when squeezed and by +1.64% when stretched, so d ln m/d ln V is 0.83."]}, "run_times": {"this_property": ["r²SCAN relaxation in a fixed cell, 7 runs (8 atoms, 810 k-points, spin-polarised, 1 step): 10 to 12 s each on 16 vCPUs (AMD EPYC), summing to 80 s."]}}